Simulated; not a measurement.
{"formula": "PdAg", "space_group": "P-6m2", "property": "Bader charges", "method": {"name": "r²SCAN, with Bader's analysis of the density", "program": "our DFT code", "known_error": "In our tests on over 100 crystals, our DFT code's and VASP's mean charges of an element differed by 0.01 e in the median, and by about 0.3 e at most, in perchlorates, where our DFT code's match a calculation with all the electrons."}, "notes": ["A Bader charge is not an oxidation state: in a salt it's usually smaller, and in an alloy it also counts how the atoms share the space.", "Our own script averages the atoms' charges, and gives any maximum of the density on a bond between two like atoms of a non-metal or metalloid to those atoms.", "Electrons between the atoms, as in an electride, count as an atom's unless the density has a maximum there."], "structure": {"cell": {"a": 2.817, "c": 4.653}, "sites": [["Pd", "1a", 0, 0, 0], ["Ag", "1d", "1/3", "2/3", 0.5]], "relaxed_in": "r²SCAN", "starting_structure": "a calculated one from the Materials Project"}, "values": {"mean_charges_e": {"Pd": -0.13, "Ag": 0.13}, "mean_basin_volumes_Å3": {"Pd": 16.4, "Ag": 15.6}}, "ground_state": {"method": "r²SCAN", "program": "our DFT code", "energy_above_hull_meV_per_atom": 12, "magnetic_order": "none"}, "notes_on_the_results": {"notes": ["The remaining notes are on the crystal's structure and ground state.", "The crystal lies 12 meV per atom above another structure of this formula, one from the Materials Project in space group R-3m."]}, "run_times": {"this_property": ["Our DFT code, r²SCAN single point with Bader charges (2 atoms, 8,064 k-points): 17 s on 4 vCPUs (Intel Xeon)."]}}